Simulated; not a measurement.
{"formula": "Cu2InRuO6", "space_group": "C2/c", "property": "Mössbauer parameters", "of": {"nucleus": "99Ru"}, "method": {"name": "r²SCAN", "program": "dft", "known_error": "In our tests its isomer shifts missed 11 measured ones by 0.06 mm/s on average, of a range of 1.9."}, "notes": ["The parameters are for atoms at rest. Velocities are for the γ ray of 89.4 keV. They are calculated without the U, on the structure and in the magnetic order that r²SCAN+U gave. The coupling is eQVzz, for the excited level's tabulated quadrupole moment Q of +231 mb (Stone, IAEA, INDC(NDS)-0833, 2021).", "The hyperfine field rests on the calculated magnetic order, leaves out its orbital and dipolar parts, which can be as large, and isn't given as a value. In our tests on two oxides, with parallel spins, it was 0.9 and 2.9 times the measured one.", "The isomer shift is against Ru metal, from the density at the nucleus by a straight line that is fitted to the measured shifts of 11 sites. Four of those are complex ions, which we calculated in salts of our own choice. We haven't compared this nucleus's calculated couplings with measured ones.", "Spin–orbit coupling is left out, which can move the gradients at and beside In. In our tests it moved some heavy elements' by next to nothing, and Bi's in Bi₂Se₃ by over half.", "The gradients are those of the magnetic state, whose order, uneven filling of the orbitals or slight distortion can give a site a gradient or an asymmetry that the structure's symmetry forbids.", "The gradient at Ru depends on how its open d shell is filled, which spin–orbit coupling, left out here, can change. In our tests on four salts of Fe with nearly degenerate d orbitals, the splittings were mostly 1.6 to 3 times too large.", "Where the asymmetry is near 1, the signs and Vzz's axis say little.", "The remaining notes are on the crystal's structure and ground state.", "r²SCAN+U can choose the wrong magnetic order, or give one to a crystal that really has none.", "Where Cu is beyond divalent, the gap and the moments can be false: r²SCAN with a U gave both to LaCuO₃, whose films are paramagnetic metals (Wang et al., arXiv:2504.07369, 2025)."], "caution": "Some of these results are doubtful; see the notes after them.", "structure": {"cell": {"a": 9.834, "b": 8.85, "c": 5.488, "beta": 95.74}, "sites": [["Cu", "8f", 0.1949, 0.0942, 0.2706], ["In", "4e", 0, 0.4072, 0.25], ["Ru", "4e", 0, 0.7836, 0.25], ["O", "8f", 0.1063, 0.2393, 0.0645], ["O", "8f", 0.1089, 0.3988, 0.6162], ["O", "8f", 0.1233, 0.0855, 0.6279]], "relaxed_in": "r²SCAN+U (U = 3 eV on Cu)", "starting_structure": "a calculated one from the Alexandria database"}, "values": {"sites": {"Ru": {"isomer_shift_mm_per_s": 0.05, "quadrupole_coupling_mm_per_s": 0.48, "Vzz_1e21_V_per_m2": 6.14, "asymmetry": 0.97, "contact_hyperfine_field_T": null}}}, "ground_state": {"method": "r²SCAN+U", "program": "dft", "energy_above_hull_meV_per_atom": 115, "magnetic_order": "antiferromagnetic"}, "notes_on_the_results": {"notes": ["At Ru the asymmetry is so near 1 that the quadrupole coupling and Vzz have no sign.", "At Ru the calculation gives a contact hyperfine field of size 38.5 T.", "By Löwdin's projections, Ru's d orbitals hold 5.98 electrons, and dxy + dx²−y² − (dxz + dyz)/2 − dz² is −0.03, with z along the axis of Vzz. These counts move charge from anions to cations, so they compare only between sites with like neighbours, and to about 0.03 electron. A positive imbalance makes Vzz more positive, but uneven p orbitals, which aren't counted, often outweigh it.", "By the DFT code in r²SCAN the crystal is a metal, with moments of up to 1.15 μB, so these values are of another state than the DFT code's in r²SCAN+U.", "The remaining notes are on the crystal's structure and ground state.", "The electrons with a U may settle in several states, and this is the lowest that a search found in this cell.", "The crystal has moments on Ru, which has no U, and in our tests on such compounds the gap in r²SCAN+U was typically a third of HSE06's.", "The ground state leaves out spin–orbit coupling, which is strong on Ru, and can change or remove the moments, and with them the order and any gap."]}, "run_times": {"this_property": ["r²SCAN single point, 3 runs (40 atoms, spin-polarised): from 71 s (24 k-points) to 5.3 min (200 k-points) on 16 vCPUs (AMD EPYC), summing to 11 min.", "r²SCAN single point with electric field gradients, 2 runs (40 atoms, spin-polarised): 2.9 min (128 k-points) and 5.8 min (224 k-points) on 16 vCPUs (AMD EPYC).", "Together these used 5.2 vCPU-hours."]}}